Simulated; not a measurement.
{"material": "MnNi₃ on c-BN(001)", "family": "contacts to nitride semiconductors", "design": {"semiconductor": "c-BN", "face": "(001)", "contact": "MnNi3"}, "name": "MnNi₃ on c-BN(001)", "semiconductor": "c-BN", "semiconductor_face": "(001)", "contact": "MnNi3", "contact_structure": "relaxed from COD 1523338", "contact_space_group": "Pm-3m", "spin": "parallel moments", "terminating_element": null, "segregated_element": null, "method": "Periodic cells of alternating semiconductor and contact, each with two interfaces and its own orientation of the contact, which takes the strain. The learned potential PET-MAD chose each cell's endings and arrangement. Our DFT code then relaxed all but the semiconductor's middle in r²SCAN (PAW, 480 eV). A barrier joins r²SCAN's Fermi level to the bulk's HSE06 band edges through the electrostatic potential in that middle, with spin–orbit coupling in the valence edge. It and the interface energy are means of the cell's two interfaces. The interface energy is against the bulk semiconductor and the strained contact, whose strain energy is the learned potential's, at the chemical potentials given, which are in the middle of any range that is left free, and against the pure element for any added atoms. That with no reservoir has each cell at the potentials that favour it least, of those that the two crystals allow. A relaxation has settled once its forces are under 0.12 eV/Å and the next step promises under 0.03 eV, or once they are under 0.35 eV/Å and two steps have gained under 0.03 eV.", "check_against_measurements": {"summary": "This method failed its comparison with measurements on such contacts. Against published electron barriers of 13 contacts on GaN and AlN, it was 1.16 eV off (root mean square), though studies of n-type and p-type layers differ by more than that among themselves. Within one study, the difference between two contacts was 1.00 eV off, which is worse than the 0.42 eV of predicting none. AlGaN₂, BN, most compounds and interface energies are unchecked. That comparison came before the search was made to favour stoichiometric faces, and a rerun of most of its cases was still worse than predicting none. The calculated gaps of GaN and AlN are 3.15 and 5.61 eV, against a measured 3.43 (Liu et al., MRS Proceedings) and 6.02 (Physical Review B 82, 075208, 2010). So these values are this method's, and aren't known to be a real contact's.", "properties": {}}, "notes": ["with one cell, the barrier is that of the arrangement found, and another search could give a different one", "manganese's chemical potential is against its body-centred cubic crystal with parallel spins, and not the real α-Mn", "every interface is clean and at 0 K; the search lets the outer 3 to 4 Å of each crystal mix, which for a reactive metal can take up most or all of the contact, as that may be only 11 Å thick", "the search is short and can miss the lowest arrangement, and the barriers have no image lowering or band bending", "the k-mesh is shifted to leave out the zone's centre, so states at a band's very edge aren't sampled; a negative barrier means that the Fermi level lies in the band, and its size is rough", "VASP supplied the band edges' small steps from the k-mesh to the true extrema, and the spin–orbit shift", "in choosing the cells, any more or less N than a stoichiometric face has was priced at whichever end of the semiconductor's range of chemical potentials favours it least", "the learned potential has no spin; in r²SCAN the moments were set parallel and no other order was tried, though the real crystal may be antiferromagnetic or nonmagnetic"], "electron_barrier_eV": 3.54, "hole_barrier_eV": 2.24, "hse06_band_gap_eV": 5.78, "interface_energy_J_per_m2": 4.34, "interface_energy_with_no_reservoir_J_per_m2": 4.77, "values_are": "means over the cells", "cells_without_a_result": 0, "barrier_standard_error_eV": 0.27, "barrier_standard_error_is": "from the 0.27 eV by which such a contact's cells usually scatter", "chemical_potentials_against_the_elements_eV": {"B": -1.32, "N": -1.32, "Mn": -0.54, "Ni": -0.18}, "cells": [{"contact_face": "(100)", "contact_strains_percent": [1.8, 1.8], "area_angstrom2": 26.1, "formula": "B40Mn11N40Ni25", "electron_barrier_eV": 3.54, "hole_barrier_eV": 2.24, "interface_energy_J_per_m2": 4.34, "k_mesh": [6, 6, 1], "largest_force_eV_per_angstrom": 0.314, "relaxation_settled": true, "thickest_mixed_layer_angstrom": 0.0, "contact_atoms": 36, "contact_atoms_over_3.6_angstrom_from_the_semiconductors": 24, "structure_from_the_learned_potential": {"lattice_angstrom": [[5.11, 0.0, 0.0], [0.0, 5.11, 0.0], [1.597, -1.736, 33.242]], "species": ["Ni", "Ni", "Ni", "Ni", "Mn", "Ni", "Mn", "Ni", "N", "N", "B", "B", "B", "B", "N", "N", "N", "N", "B", "B", "B", "B", "N", "N", "N", "N", "B", "B", "B", "B", "N", "N", "N", "N", "B", "B", "B", "B", "N", "N", "N", "N", "B", "B", "B", "B", "N", "N", "N", "N", "B", "B", "B", "B", "N", "N", "N", "N", "B", "B", "B", "B", "N", "N", "N", "N", "B", "B", "B", "B", "N", "N", "N", "N", "B", "B", "B", "B", "N", "N", "N", "N", "B", "B", "B", "B", "N", "N", "Ni", "Mn", "Mn", "Mn", "Ni", "Ni", "Ni", "Ni", "Ni", "Ni", "Mn", "Mn", "Ni", "Ni", "Ni", "Ni", "Ni", "Ni", "Mn", "Mn", "Ni", "Ni", "Ni", "Ni", "Ni", "Ni", "Mn", "Mn"], "cartesian_positions_angstrom": [[3.789, 1.807, -12.675], [1.312, 1.805, -12.675], [3.783, 4.113, -12.639], [1.321, 4.112, -12.639], [5.105, 0.452, -11.36], [2.55, 0.405, -11.238], [2.55, 3.215, -10.699], [5.104, 3.23, -10.684], [5.106, 1.404, -9.838], [2.55, 1.518, -9.808], [1.379, 3.78, -9.03], [3.722, 3.779, -9.027], [1.275, 1.327, -9.004], [3.828, 1.325, -9.005], [1.282, 5.084, -8.171], [3.823, 5.085, -8.168], [1.265, 2.572, -8.054], [3.836, 2.568, -8.054], [5.11, 5.097, -7.244], [2.552, 5.102, -7.233], [-0.004, 2.575, -7.18], [2.552, 2.561, -7.175], [0.0, 1.268, -6.327], [2.552, 1.263, -6.319], [5.107, 3.847, -6.303], [2.552, 3.846, -6.305], [3.835, 1.27, -5.418], [1.274, 1.27, -5.416], [3.83, 3.846, -5.404], [1.276, 3.845, -5.404], [3.833, 2.556, -4.52], [1.276, 2.555, -4.519], [3.83, 0.005, -4.504], [1.273, 0.004, -4.505], [2.555, 2.554, -3.612], [2.552, 0.002, -3.606], [5.11, 2.554, -3.611], [5.108, 0.002, -3.604], [2.555, 3.832, -2.71], [2.555, 1.278, -2.71], [5.11, 3.832, -2.71], [5.11, 1.278, -2.71], [3.832, 1.278, -1.807], [3.832, 3.832, -1.807], [1.278, 1.278, -1.807], [1.278, 3.832, -1.807], [3.832, 2.555, -0.903], [3.832, 5.11, -0.903], [1.278, 2.555, -0.903], [1.278, 5.11, -0.903], [0.0, 0.0, 0.0], [0.0, 2.555, 0.0], [2.555, 0.0, 0.0], [2.555, 2.555, 0.0], [0.0, 1.278, 0.903], [0.0, 3.832, 0.903], [2.555, 1.278, 0.903], [2.555, 3.832, 0.903], [1.278, 3.832, 1.807], [1.278, 1.278, 1.807], [3.832, 3.832, 1.807], [3.832, 1.278, 1.807], [1.278, 5.11, 2.71], [1.278, 2.555, 2.71], [3.832, 5.11, 2.71], [3.832, 2.555, 2.71], [2.563, 2.555, 3.607], [2.563, 0.002, 3.608], [-0.007, 2.554, 3.616], [-0.007, 0.003, 3.613], [2.564, 3.831, 4.503], [2.566, 1.28, 4.505], [5.103, 1.277, 4.521], [5.099, 3.834, 4.517], [1.286, 3.831, 5.379], [1.296, 1.281, 5.384], [3.822, 3.831, 5.427], [3.82, 1.278, 5.436], [1.3, 5.116, 6.262], [1.294, 2.551, 6.273], [3.813, 5.105, 6.354], [3.808, 2.558, 6.363], [0.058, 5.108, 7.187], [0.04, 2.559, 7.218], [2.512, 2.668, 7.237], [2.522, 5.005, 7.236], [0.114, 1.27, 8.03], [0.182, 3.84, 8.022], [1.93, 1.267, 8.899], [2.044, 3.83, 8.943], [4.146, 4.044, 9.424], [4.189, 1.038, 9.478], [0.426, 2.567, 10.815], [2.844, 2.547, 10.859], [0.444, -0.066, 11.028], [2.717, 5.044, 11.077], [1.592, 1.33, 12.611], [4.161, 3.754, 12.521], [4.177, 1.291, 12.369], [1.584, 3.744, 12.715], [0.235, 2.456, 14.203], [2.949, 0.025, 14.118], [0.246, 0.025, 14.132], [2.964, 2.453, 14.193], [1.6, 1.219, 15.764], [4.147, 3.82, 15.768], [4.145, 1.214, 15.956], [1.599, 3.818, 15.578], [0.387, 2.593, 17.349], [2.804, -0.125, 17.391], [0.387, -0.126, 17.387], [2.801, 2.596, 17.353], [1.592, 1.255, 18.934], [4.15, 3.767, 19.008], [4.15, 1.249, 18.782], [1.594, 3.771, 19.17]]}, "structure_relaxed_in_r2scan": {"lattice_angstrom": [[5.11, 0.0, 0.0], [0.0, 5.11, 0.0], [1.73, -1.676, 34.354]], "species": ["Ni", "Ni", "Ni", "Ni", "Mn", "Ni", "Mn", "Ni", "N", "N", "B", "B", "B", "B", "N", "N", "N", "N", "B", "B", "B", "B", "N", "N", "N", "N", "B", "B", "B", "B", "N", "N", "N", "N", "B", "B", "B", "B", "N", "N", "N", "N", "B", "B", "B", "B", "N", "N", "N", "N", "B", "B", "B", "B", "N", "N", "N", "N", "B", "B", "B", "B", "N", "N", "N", "N", "B", "B", "B", "B", "N", "N", "N", "N", "B", "B", "B", "B", "N", "N", "N", "N", "B", "B", "B", "B", "N", "N", "Ni", "Mn", "Mn", "Mn", "Ni", "Ni", "Ni", "Ni", "Ni", "Ni", "Mn", "Mn", "Ni", "Ni", "Ni", "Ni", "Ni", "Ni", "Mn", "Mn", "Ni", "Ni", "Ni", "Ni", "Ni", "Ni", "Mn", "Mn"], "cartesian_positions_angstrom": [[3.833, 1.777, -12.856], [1.28, 1.776, -12.856], [3.829, 4.162, -12.865], [1.284, 4.162, -12.864], [5.11, 0.381, -11.328], [2.558, 0.412, -11.362], [2.555, 3.124, -10.815], [5.113, 3.181, -10.722], [5.111, 1.439, -9.822], [2.557, 1.42, -9.847], [1.34, 3.798, -9.01], [3.772, 3.799, -9.009], [1.281, 1.319, -9.022], [3.832, 1.319, -9.019], [1.282, 5.09, -8.164], [3.825, 5.09, -8.158], [1.286, 2.576, -8.076], [3.828, 2.576, -8.074], [5.112, 5.098, -7.251], [2.551, 5.109, -7.233], [0.003, 2.569, -7.198], [2.556, 2.566, -7.183], [-0.004, 1.267, -6.33], [2.555, 1.272, -6.314], [5.11, 3.847, -6.314], [2.558, 3.849, -6.306], [3.836, 1.274, -5.416], [1.271, 1.273, -5.42], [3.835, 3.842, -5.412], [1.278, 3.844, -5.415], [3.829, 2.558, -4.516], [1.276, 2.559, -4.522], [3.833, 0.002, -4.509], [1.28, 0.004, -4.511], [2.551, 2.554, -3.614], [2.556, 0.001, -3.609], [5.11, 2.554, -3.616], [5.112, 0.001, -3.611], [2.555, 3.832, -2.71], [2.555, 1.278, -2.71], [5.11, 3.832, -2.71], [5.11, 1.278, -2.71], [3.832, 1.278, -1.807], [3.832, 3.832, -1.807], [1.278, 1.278, -1.807], [1.278, 3.832, -1.807], [3.832, 2.555, -0.903], [3.832, 5.11, -0.903], [1.278, 2.555, -0.903], [1.278, 5.11, -0.903], [0.0, 0.0, 0.0], [0.0, 2.555, 0.0], [2.555, 0.0, 0.0], [2.555, 2.555, 0.0], [0.0, 1.278, 0.903], [0.0, 3.832, 0.903], [2.555, 1.278, 0.903], [2.555, 3.832, 0.903], [1.278, 3.832, 1.807], [1.278, 1.278, 1.807], [3.832, 3.832, 1.807], [3.832, 1.278, 1.807], [1.278, 5.11, 2.71], [1.278, 2.555, 2.71], [3.832, 5.11, 2.71], [3.832, 2.555, 2.71], [2.56, 2.557, 3.611], [2.56, -0.001, 3.604], [-0.005, 2.554, 3.614], [-0.005, 0.002, 3.618], [2.567, 3.837, 4.502], [2.568, 1.273, 4.502], [5.098, 1.281, 4.522], [5.102, 3.83, 4.517], [1.288, 3.834, 5.383], [1.291, 1.277, 5.388], [3.825, 3.835, 5.429], [3.818, 1.278, 5.438], [1.298, 5.106, 6.273], [1.297, 2.56, 6.269], [3.811, 5.11, 6.351], [3.814, 2.557, 6.347], [0.036, 5.112, 7.209], [0.038, 2.557, 7.205], [2.524, 2.625, 7.198], [2.523, 5.049, 7.203], [0.161, 1.282, 8.013], [0.118, 3.833, 8.044], [1.932, 1.279, 8.912], [1.838, 3.834, 9.014], [4.323, 3.845, 9.674], [4.252, 1.297, 9.548], [0.56, 2.539, 11.08], [2.9, 2.553, 11.072], [0.574, 0.043, 11.064], [2.912, 5.139, 11.075], [1.743, 1.29, 12.882], [4.289, 3.848, 12.737], [4.286, 1.288, 12.777], [1.738, 3.851, 12.879], [0.434, 2.567, 14.548], [3.034, 0.013, 14.562], [0.432, 0.013, 14.553], [3.034, 2.569, 14.557], [1.733, 1.291, 16.281], [4.289, 3.844, 16.291], [4.291, 1.294, 16.311], [1.73, 3.845, 16.265], [0.465, 2.585, 18.026], [3.001, -0.002, 18.02], [0.464, -0.002, 18.023], [3.0, 2.586, 18.023], [1.732, 1.289, 19.74], [4.287, 3.85, 19.807], [4.286, 1.292, 19.692], [1.733, 3.849, 19.804]]}}], "notes_on_the_results": {"notes": ["the search could add or remove atoms at the chemical potentials given, as if from a reservoir, and the interface energy includes what that gained; had the two crystals been their only source, with pure elements left over, the same cells would give 4.77 J/m², or less if those elements reacted in turn"]}, "run_times": ["structure search with the learned potential PET-MAD (116 atoms): 952 s on 16 vCPUs (AMD EPYC).", "r²SCAN relaxation in our DFT code (116 atoms): 2,806 s on 16 vCPUs (Intel Xeon).", "r²SCAN single point in our DFT code (116 atoms): 2,044 s on 16 vCPUs (Intel Xeon)."]}